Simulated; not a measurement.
{"formula": "NiV2Se4", "space_group": "C2/m", "property": "a calculation that gave no result", "of": {"calculation": "a calculation of masses in HSE06", "settings": {"carriers": "both"}}, "method": {"name": "a calculation of masses in HSE06, for the crystal as relaxed in r²SCAN", "program": "dft"}, "notes": ["The remaining notes are on the crystal's structure and ground state.", "r²SCAN can give a metal moments that are too large, or that the real one lacks, and can choose the wrong order."], "caution": "The crystal's structure or ground state is in some doubt; see the notes after the results.", "structure": {"cell": {"a": 13.004, "b": 3.636, "c": 6.202, "beta": 116.37}, "sites": [["Ni", "2a", 0, 0, 0], ["V", "4i", 0.2585, 0, 0.2992], ["Se", "4i", 0.112, 0, 0.4474], ["Se", "4i", 0.3647, 0, 0.0211]], "relaxed_in": "r²SCAN", "starting_structure": "a measured one from the Crystallography Open Database"}, "ground_state": {"method": "r²SCAN", "program": "dft", "energy_above_hull_meV_per_atom": 15, "magnetic_order": "antiferromagnetic"}, "notes_on_the_results": {"notes": ["It was stopped before it finished.", "The remaining notes are on the crystal's structure and ground state.", "Its volume ends 8% larger than in the measured structure from which it began, which is beyond the usual error.", "Learned potentials relaxed some other structures of this formula and put them higher, and DFT didn't calculate them, so one may still be lower.", "In its magnetic order, a distortion shifts atoms by up to 0.02 Å, which is averaged out in the structure that is given.", "The ground state's bands, in r²SCAN, touch or overlap only slightly, and that functional can close a real gap."]}, "run_times": {"this_calculation": ["HSE06 single point with band energies, 132 runs (14 atoms, 70 k-points, spin-polarised): from 40 min (bands at 1 k-point) to 3.3 h (bands at 8 k-points) on 16 vCPUs, summing to 288 h."]}}